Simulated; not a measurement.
{"material": "amorphous Fe₇₂B₂₃Cu₅", "nominal_atomic_percent": {"B": 23.0, "Cu": 5.0, "Fe": 72.0}, "how_its_cells_were_made": "The learned potential PET-OMat-S 1.0 cooled 4 melts of about 100 atoms (starting temperature 2400 to 2600 K) at 66 to 71 K/ps, with its pressure corrected to DFT's, to 45% of their starting temperature, and then to 300 K in a few ps. VASP, in r²SCAN at one k-point, with collinear spin from a ferromagnetic start, then relaxed each glass's atoms and volume at 0 K. So fast a quench leaves more disorder than a real glass has, and the composition may really crystallise or unmix.", "cell": "Number 3 of 4. One cell's values scatter about the glass's.", "atoms_in_the_cell": {"B": 23, "Cu": 5, "Fe": 72}, "structure": {"method": "A learned potential's quench, relaxed in r²SCAN by VASP.", "cubic_cell_side_angstrom": 10.106, "positions_angstrom": {"B": [[8.74, 5.63, 8.14], [5.28, 8.04, 1.84], [1.89, 4.71, 8.69], [9.5, 0.7, 4.85], [0.74, 9.71, 8.66], [1.35, 7.7, 0.79], [6.52, 9.23, 8.76], [6.53, 2.8, 3.39], [4.15, 0.44, 6.1], [8.08, 5.21, 4.61], [0.82, 0.89, 2.06], [6.42, 2.38, 6.87], [2.58, 0.87, 2.17], [4.1, 4.66, 4.93], [2.4, 1.11, 5.95], [6.03, 1.66, 0.52], [4.53, 5.88, 9.86], [8.79, 8.0, 3.77], [9.75, 4.09, 0.7], [9.52, 4.12, 4.27], [3.27, 2.09, 9.08], [5.7, 7.09, 3.32], [3.18, 7.05, 6.88]], "Cu": [[2.12, 6.82, 5.2], [9.11, 7.28, 6.69], [1.77, 6.6, 2.86], [3.77, 8.2, 3.46], [8.03, 8.19, 0.63]], "Fe": [[3.47, 4.69, 1.18], [8.32, 1.35, 6.61], [4.75, 6.68, 5.41], [5.89, 6.05, 1.35], [4.67, 0.39, 9.23], [5.39, 4.14, 6.57], [9.98, 4.11, 8.78], [3.96, 5.75, 3.21], [7.66, 3.27, 5.18], [7.86, 3.3, 0.06], [1.13, 5.71, 0.4], [4.35, 3.3, 3.25], [4.13, 2.19, 7.18], [2.79, 9.13, 5.55], [8.15, 3.93, 2.53], [5.69, 2.65, 8.89], [7.01, 8.8, 2.9], [7.2, 7.15, 4.79], [3.66, 0.71, 3.91], [9.38, 4.66, 6.3], [9.92, 1.58, 8.59], [0.94, 5.89, 7.35], [7.72, 1.37, 1.75], [9.82, 6.28, 4.4], [10.01, 9.64, 0.47], [5.22, 7.85, 9.72], [7.57, 0.95, 9.27], [9.83, 7.46, 2.02], [3.85, 4.12, 8.95], [2.51, 8.82, 9.62], [0.0, 7.48, 9.18], [4.97, 6.3, 7.79], [7.45, 7.1, 8.74], [1.96, 2.75, 2.61], [1.54, 4.58, 4.62], [2.57, 0.43, 7.88], [6.23, 9.71, 0.76], [8.71, 9.32, 8.11], [7.88, 3.46, 7.77], [5.49, 1.92, 5.07], [6.17, 0.37, 7.04], [9.68, 2.24, 3.37], [1.8, 2.89, 7.61], [8.28, 9.23, 5.45], [1.44, 8.24, 7.31], [3.94, 2.15, 0.97], [4.22, 8.7, 7.56], [1.93, 0.91, 0.16], [6.11, 4.91, 4.03], [5.52, 9.29, 4.94], [3.07, 4.88, 6.76], [0.39, 2.56, 5.64], [3.02, 2.85, 5.12], [1.71, 9.09, 2.27], [3.41, 7.15, 1.15], [7.85, 6.32, 2.67], [6.38, 5.0, 9.2], [1.67, 3.3, 0.14], [6.54, 8.13, 6.87], [0.51, 8.63, 4.57], [7.16, 5.65, 6.63], [0.53, 0.24, 6.56], [7.46, 0.94, 4.17], [5.57, 1.11, 2.62], [5.92, 3.55, 1.46], [1.34, 0.75, 4.13], [0.41, 4.64, 2.45], [9.78, 2.1, 0.91], [2.81, 6.56, 8.91], [9.31, 9.89, 2.89], [3.98, 9.66, 1.4], [8.56, 5.68, 0.32]]}}, "density": {"method": "The volume that VASP's r²SCAN gave after the learned potential's quench.", "known_error": "Against 31 measured amorphous metals it was 3% high on average, and its root-mean-square error in a change was 9%.", "g_per_cm3": 7.38}}